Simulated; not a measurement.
{"formula": "KTl2Br4", "space_group": "P2/m", "property": "band gap", "method": {"name": "HSE06, without phonons or spin–orbit coupling, but for the values that name the coupling", "program": "dft", "known_error": "We have no test on such magnets, and in our tests on 44 magnetic insulators of 3d metals HSE06 missed the measured gap by 0.7 eV on average."}, "notes": ["Whether the gap is direct is judged in the zone of the magnetic cell, which is twice as large as the crystal's primitive cell and folds its bands.", "That is with the moments along c, and is only an estimate, since a magnet's band edges may be other states in the two methods.", "The remaining notes are on the crystal's structure and ground state.", "r²SCAN+rVV10 can choose the wrong magnetic order, or give one to a crystal that really has none."], "caution": "The crystal's structure or ground state is in some doubt; see the notes after the results.", "structure": {"cell": {"a": 8.054, "b": 4.409, "c": 8.107, "beta": 107.41}, "sites": [["K", "1a", 0, 0, 0], ["Tl", "1e", 0.5, 0.5, 0], ["Tl", "1g", 0.5, 0, 0.5], ["Br", "2m", 0.2821, 0, 0.7852], ["Br", "2n", 0.2664, 0.5, 0.2243]], "relaxed_in": "r²SCAN+rVV10", "starting_structure": "a calculated one from the Alexandria database"}, "values": {"band_gap_eV": 0.6, "gap_type": "indirect", "least_direct_gap_eV": 0.84, "band_gap_with_spin_orbit_eV": 0.6, "sizes_of_the_largest_moments_within_atomic_spheres_μB": {"Tl": 0.28, "Br": 0.18}}, "ground_state": {"method": "r²SCAN+rVV10", "program": "dft", "energy_above_hull_meV_per_atom": 104, "band_gap_eV": 0.16, "band_gap_with_spin_orbit_eV": 0.16, "magnetic_order": "antiferromagnetic"}, "notes_on_the_results": {"notes": ["Spin–orbit coupling doesn't change the gap in r²SCAN+rVV10 on this structure, and so is taken not to change HSE06's.", "The coupling changes the ground state's gap by at most a third, and on average narrows its direct gaps by under a third of the least one, so the bands are taken not to be inverted by it.", "The remaining notes are on the crystal's structure and ground state.", "By the formula's charges, its Tl has a partly filled s shell, so in the real crystal those ions may split into two valences, and have no moments. In our tests the lowest forms of BaBiO₃, SrBiO₃ and BiO₂ had two Bi sites and no moments."]}, "run_times": {"this_property": ["HSE06 single point with band energies, 2 runs (14 atoms, 18 k-points, spin-polarised): 52 s (bands at 5 k-points) and 65 s (bands at 9 k-points) on 16 vCPUs (Intel Xeon)."]}}